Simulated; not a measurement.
{"formula": "MoB", "space_group": "I4_1/amd", "property": "dilute substitutional solute", "of": {"solute": "Ba", "on_the_site_of": "Mo"}, "method": {"name": "r²SCAN supercell, relaxed in a fixed cell and corrected for its strain", "program": "dft", "known_error": "In pure non-magnetic metals, plain r²SCAN missed 22 measured heats of solution by 0.13 eV on average and up to 0.5, 32 changes of volume by 0.6 Å³ and up to 3.8, with transition metals' the worst, and 18 bindings with a vacancy by 0.07 eV and up to 0.2, and all three heats at saturation were 0.3 to 0.7 eV too high; no compound was checked."}, "notes": ["One atom of Ba took the place of one of Mo in a supercell of 72 atoms that repeats every 9.3 Å, and the atoms were relaxed in the fixed cell.", "No site between the atoms was calculated. Each relaxation kept its starting symmetry, so a lower form with less would have been missed. Zero-point motion and the entropy of vibrations are left out."], "caution": "Some of these results are doubtful; see the notes after them.", "structure": {"origin_choice": 2, "cell": {"a": 3.115, "c": 16.963}, "sites": [["Mo", "8e", 0, 0.25, 0.0718], ["B", "8e", 0, 0.25, 0.2196]], "relaxed_in": "r²SCAN", "starting_structure": "a measured one from the Crystallography Open Database"}, "values": {"replaces": "Mo", "heat_of_solution_from_its_element_eV": 8.47, "chemical_potential_of_the_replaced_atom_for_that_heat_from_its_element_eV": -0.75, "heat_of_solution_at_saturation_eV": 8.76, "change_of_volume_Å3_per_solute_atom": 14.7}, "ground_state": {"method": "r²SCAN", "program": "dft", "energy_above_hull_meV_per_atom": 0, "magnetic_order": "none"}, "notes_on_the_results": {"notes": ["Its heat of solution on Mo is 8.47 eV, counted from bcc Ba (space group Im-3m). That is for the growth of the host that favours the solute most, with a chemical potential, counted from the element at 0 K, of −0.75 eV for Mo, in equilibrium with solid MoB₂ from the Materials Project. At saturation the heat on Mo is 8.76 eV, with chemical potentials, counted from the elements at 0 K, of 0.00 eV for Ba and −0.46 eV for Mo, in equilibrium with elemental Ba and solid BaB₆ from the Materials Project. The higher that is, the less dissolves there. The other elements' sites weren't calculated, and may be cheaper.", "Relaxing moves the nearest atoms: 7 B by 0.08 to 0.30 Å outwards. By the cell's stress and the host's bulk modulus, each atom of Ba would swell the crystal by 14.7 Å³, or 143% of a mean atom's volume. For the fixed cell's strain, 0.19 eV has been taken off its energy there. For so large a misfit, larger cells changed the heats by up to 0.2 eV in our tests. No moment was put on the solute."]}, "run_times": {"this_property": ["Choice of a supercell: 3 s on 16 vCPUs (AMD EPYC).", "r²SCAN single point, 5 runs: from 25 s (8 atoms, 1,800 k-points) to 2.5 min (72 atoms, 200 k-points) on 16 vCPUs, summing to 4.9 min.", "r²SCAN relaxation in a fixed cell, 2 runs (72 atoms, 3×3×3 k-mesh): 43 s (4 steps) and 51 s (6 steps) on 16 vCPUs (AMD EPYC).", "Together these used 1.7 vCPU-hours.", "Its runs, timed or not, include those on the perfect crystal, but not any shared ones behind its elements' energies and its competing phases."]}}